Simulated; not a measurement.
{"formula": "CsNpPuCl6", "space_group": "C2/c", "property": "effective masses", "method": {"name": "r²SCAN+rVV10 without spin–orbit coupling or phonons, as the bare bands' conductivity masses, averaged over each edge's carriers at 300 K", "program": "The DFT code and BoltzTraP2 26.3.1"}, "notes": ["A carrier's mass is the harmonic mean over directions.", "The distance to the next band is the least at one k-point, among the states within 0.1 eV of the edge.", "The masses are averaged over magnetic domains.", "The moments are held in their order, which a real crystal may have lost at 300 K. Another order, even of nearly the same energy, can halve or double a heavy mass.", "Values are capped at 50 mₑ. A heavier mass is only rough, and the interpolation's noise can make it far too light.", "In reality an actinide's 5f bands are much changed by spin–orbit coupling and by correlation, which are left out, so the figures for any edge that is made of them are only a rough guide.", "The remaining notes are on the crystal's structure and ground state.", "A partly filled 5f shell has several states in r²SCAN, and a calculation can end in one that is up to 0.1 eV per atom above the lowest, with another gap and another ranking of the magnetic orders. An order of the 5f electrons can distort a crystal far more here than it really does: in our tests it strained a cubic one by 3.5%.", "The ground state's moments on neptunium and plutonium are the spins alone, without the orbital moments that spin–orbit coupling brings. The real moments on neptunium and plutonium, and their order, may be quite different, or they may vanish.", "r²SCAN puts the filled 5f levels of neptunium and plutonium too high and the empty ones too low, so the real gap may be much wider than r²SCAN's, as it was by 1.5 to 2 eV in our tests of three dioxides.", "r²SCAN+rVV10 can choose the wrong magnetic order, or give one to a crystal that really has none."], "caution": "Some of these results are doubtful; see the notes after them.", "values": {"electron_mass_mₑ": "over 50", "electron_masses_by_direction_mₑ": {"along b": "over 50", "along a": "over 50", "along c": "over 50"}, "electron_density_of_states_mass_mₑ": 21, "effective_density_of_conduction_states_at_300_K_per_cm3": 2.4e+21, "distance_to_the_next_conduction_band_of_its_spin_eV": 0.0, "hole_mass_mₑ": "over 50", "hole_masses_by_direction_mₑ": {"along b": "over 50", "at 14° from a": "over 50", "at 14° from the normal to the ab plane": "over 50"}, "hole_density_of_states_mass_mₑ": 18, "effective_density_of_valence_states_at_300_K_per_cm3": 1.9e+21, "distance_to_the_next_valence_band_of_its_spin_eV": 0.0}, "structure": {"cell": {"a": 7.551, "b": 12.414, "c": 14.149, "beta": 90.01}, "sites": [["Cs", "4a", 0, 0, 0], ["Np", "4e", 0, 0.3351, 0.25], ["Pu", "4e", 0, 0.669, 0.25], ["Cl", "8f", 0.1339, 0.4987, 0.141], ["Cl", "8f", 0.1973, 0.1949, 0.1365], ["Cl", "8f", 0.2071, 0.1932, 0.6347]], "relaxed_in": "r²SCAN+rVV10", "starting_structure": "a calculated one from the Alexandria database"}, "ground_state": {"method": "r²SCAN+rVV10", "program": "dft", "energy_above_hull_meV_per_atom": 93, "magnetic_order": "antiferromagnetic"}, "notes_on_the_results": {"notes": ["Electrons: 50 mₑ along b, 130 along a and 2100 along c, with a harmonic mean of 110. Their density-of-states mass, with all bands and valleys, is 20.6 mₑ. At the edge's own wavevector, the next band of its spin lies 0.01 eV higher. Among the states within 0.1 eV of the edge, that vertical distance falls to zero.", "Holes: 200 mₑ along b, 450 at 14° from a and 1600 at 14° from the normal to the ab plane, with a harmonic mean of 380. Their density-of-states mass, with all bands and valleys, is 18.0 mₑ. At the edge's own wavevector, the next band of its spin lies 0.01 eV lower. Among the states within 0.1 eV of the edge, that vertical distance falls to zero.", "HSE06 puts a band edge in another valley, so the masses may differ from these.", "The gap of these bands, 0.42 eV, is well under HSE06's, 1.39, so their edges may be other states than the real ones, or have other shapes.", "The magnetic cell is twice as large as the crystal's primitive cell. That folds the bands, so the next band can be the same one, brought from another wavevector.", "The remaining notes are on the crystal's structure and ground state.", "The crystal's relaxation began in space group P-31c with 18 atoms in the primitive cell, and didn't keep that symmetry.", "The ground state's band edges weren't searched for again with spin–orbit coupling, so its gap with that may be too wide."], "on_the_method": {"known_error": "We have no test on magnets or on bands as narrow as its electrons' and holes', whose masses depend strongly on the functional, and whose real carriers often hop as small polarons."}}, "run_times": {"this_property": ["r²SCAN+rVV10 single point with band energies, with its SCF unconverged, 2 runs (36 atoms, 48 k-points, spin-polarised): 5.9 min (bands at 1 k-point) and 5.9 min (bands at 28 k-points) on 16 vCPUs (AMD EPYC).", "r²SCAN+rVV10 single point with band energies, 5 runs (36 atoms, 48 k-points, spin-polarised): from 13 min (bands at 75 k-points) to 40 min (bands at 320 k-points) on 16 vCPUs, summing to 2.3 h.", "r²SCAN+rVV10 single point with band energies, stopped by an error, 3 runs (36 atoms, 48 k-points, spin-polarised): from 14 min (bands at 320 k-points) to 18 min (bands at 75 k-points) on 16 vCPUs (Intel Xeon), summing to 49 min.", "BoltzTraP2, band interpolation and Boltzmann transport (36 atoms, 32 bands, 79 irreducible k-points): 4 s on 4 vCPUs (AMD EPYC).", "Together these used 52 vCPU-hours."]}}